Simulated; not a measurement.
{"formula": "Fr2NaMoF6", "space_group": "Fm-3m", "property": "magnetic ground state among collinear orders", "method": {"name": "r²SCAN+U (U = 2.7 eV on Mo)", "program": "dft", "known_error": "On oxides and halides with a U in our tests, it told rightly whether a magnet has a net moment or is an antiferromagnet in 158 of 184, missed measured ordered moments by 0.3 μB on average, and gave an order to 10 of 11 that really have none."}, "notes": ["The moments are spins alone, and a site's is that within a sphere whose radius is about 0.4 of its atom's shortest bond. That holds only a third to three quarters of a 4d or 5d ion's spin.", "The values with spin–orbit coupling rest on a further run, with no atom moved and the spins started along c. All the others leave it out.", "Nearly all the compounds of Fr from which the hull is built are copies of like elements' compounds, so a missing competing phase is likelier than usual.", "The gap in r²SCAN+U may be too narrow, but a U on Mo or W can also open a gap in a crystal that is really a metal."], "caution": "Some of these results are doubtful; see the notes after them.", "structure": {"cell": {"a": 8.978}, "sites": [["Fr", "8c", 0.25, 0.25, 0.25], ["Na", "4a", 0, 0, 0], ["Mo", "4b", 0.5, 0.5, 0.5], ["F", "24e", 0.268, 0, 0]], "relaxed_in": "r²SCAN+U (U = 2.7 eV on Mo)", "starting_structure": "a guess, made by putting other elements into another crystal's structure, with its cell estimated from like compounds, by learned potentials and a fit to DFT's volumes"}, "values": {"magnetic_order": "ferromagnetic", "kind_of_order_is_decided_in_this_method": false, "net_moment_μB_per_formula_unit": 3.0, "magnetisation_T": 0.19, "site_moments_μB": {"Mo": 1.77, "F": 0.03}, "with_spin_orbit": {"sizes_of_spin_moments_μB": {"Mo": 1.77}, "net_spin_moment_μB_per_formula_unit": 3.0}, "without_it_on_the_same_k_points": {"sizes_of_spin_moments_μB": {"Mo": 1.77}, "net_spin_moment_μB_per_formula_unit": 3.0}, "list_of_orders": [{"order": "spins opposed in 2/3 of the Mo–Mo pairs at 6.35 Å", "energy_meV_per_magnetic_atom": -0.6}, {"order": "spins opposed in half of the Mo–Mo pairs at 6.35 Å", "energy_meV_per_magnetic_atom": -0.2}, {"order": "parallel spins", "energy_meV_per_magnetic_atom": 0}, {"order": "no moments", "energy_meV_per_magnetic_atom": 3881}]}, "ground_state": {"method": "r²SCAN+U", "program": "dft", "energy_above_hull_meV_per_atom": 0}, "notes_on_the_results": {"notes": ["By their coarse meshes of k-points, the list's energies can be several meV off.", "The lowest orders that were compared lie within 1 meV per magnetic atom of each other, so in this method the crystal would order only below about 10 K, if at all, unless other pairs of spins couple more strongly.", "The magnetic order is undecided, since the lowest states are too close to rank with confidence. One of them has opposed spins and no net moment, and the values are for another.", "No state is clearly lower than this one, of those found from four collinear starts. The list's distances and energies, per Mo, are from rougher runs with fewer k-points, on the structure relaxed from parallel spins. With the full k-points, and relaxed only where that promised a gain, the best other state lies 0.2 meV per Mo lower. That is so slight that parallel spins are shown by convention. The gap depends on the order: in r²SCAN+U and on the same k-points, another state, with opposed spins and no net moment, has a gap that is 0.11 eV wider. In the list, the state at +3881 is a metal."]}}